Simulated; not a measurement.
{"formula": "KHAs2O6", "space_group": "P2_1/c", "property": "refractive index and optical absorption", "method": {"name": "r²SCAN by independent particles, moved to HSE06's gap, without excitons, local fields, phonons or spin–orbit coupling", "program": "dft", "known_error": "In our tests on 54 crystals with direct gaps over 1.2 eV, it missed the refractive index measured below the gap by 3% on average, while Abbe numbers were about a quarter too high, and absorption near the edge was often only half the measured."}, "notes": ["The remaining notes are on the crystal's structure and ground state.", "The gap in r²SCAN is typically 20 to 30% too narrow, by our tests."], "values": {"refractive_index_at_long_wavelengths": 1.66, "electronic_permittivity": 2.75, "refractive_index_at_589_nm": 1.68, "refractive_index_at_589_nm_by_polarisation": {"at 13° from c": 1.67, "along b": 1.68, "at 18° from a": 1.68}, "birefringence_at_long_wavelengths": 0.016, "birefringence_at_589_nm": 0.016, "abbe_number": 53, "onset_of_direct_absorption_at_1_per_μm_eV": 5.61, "onset_above_band_gap_eV": 0.48, "onset_of_direct_absorption_at_10_per_μm_eV": 6.34, "direct_absorption_at_589_nm_per_μm": 0, "efficiency_of_an_ideal_solar_cell_0.5_μm_thick_by_direct_absorption_percent": 0.0}, "structure": {"cell": {"a": 6.073, "b": 9.722, "c": 9.138, "beta": 94.92}, "sites": [["K", "4e", 0.1068, 0.1922, 0.4734], ["H", "4e", 0.0525, 0.5448, 0.2868], ["As", "4e", 0.3422, 0.6119, 0.7558], ["As", "4e", 0.3876, 0.5986, 0.4163], ["O", "4e", 0.1133, 0.56, 0.8228], ["O", "4e", 0.12, 0.6291, 0.3321], ["O", "4e", 0.2985, 0.686, 0.5861], ["O", "4e", 0.335, 0.0698, 0.9948], ["O", "4e", 0.4663, 0.5179, 0.241], ["O", "4e", 0.4902, 0.7325, 0.8621]], "relaxed_in": "r²SCAN", "starting_structure": "a measured one from the Crystallography Open Database"}, "ground_state": {"method": "r²SCAN", "program": "dft", "energy_above_hull_meV_per_atom": 0, "magnetic_order": "none"}, "notes_on_the_results": {"notes": ["Every transition is moved up by 1.28 eV, which makes the least direct gap 5.14 eV, as in HSE06. That is also its band gap, to within 0.02 eV.", "The transition across r²SCAN's least direct gap, at Γ, is forbidden or nearly so: its Kane energy 2|p|²/m is under 0.01 eV. The first transition at that point whose mean Kane energy is 1 eV or more lies 1.19 eV higher.", "Direct absorption that is under 1 per μm, but can still matter in a thick piece, begins at the least direct gap of 5.14 eV.", "Some polarisation reaches 1 per μm at 5.44 eV, and at 5.90 eV all of them do, a spread of 0.47 eV. The first polarisation lies at 21° from c and the last at 21° from a, 85° apart.", "Up to 12 eV, the mean ε₂, smoothed by 0.1 eV, has peaks of 1.4 at 7.2 eV, 1.5 at 8.8 eV and 3.0 at 10.7 eV.", "The onsets share the error of HSE06's gap. In our tests on crystals other than halides to which it gave 4 to 6 eV, HSE06 missed 14 measured band gaps by 0.4 eV on average, nearly always too narrow, and 28 edges of absorption by as much, either way."]}, "run_times": {"this_property": ["HSE06 single point with band energies (40 atoms, 12 k-points, bands at 6 k-points): 33 s on 16 vCPUs (AMD EPYC).", "r²SCAN single point with independent-particle optics (40 atoms, 45 k-points, 269 bands, k·p interpolation between the k-points): 53 s on 16 vCPUs (AMD EPYC).", "r²SCAN single point with independent-particle optics (40 atoms, 45 k-points, 1 k-point for the optics, 68 empty bands): 25 s on 16 vCPUs (AMD EPYC).", "Together these used 30 vCPU-minutes."]}}